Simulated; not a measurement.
{"formula": "BaAgAu4Sn2", "space_group": "R-3m", "property": "plasma frequency and Fermi velocity", "method": {"name": "r²SCAN", "program": "The DFT code and BoltzTraP2 26.3.1", "known_error": "In our tests on 28 metals, its plasma frequencies missed the measured ones by 13% in the median and were mostly too high, most of all in the magnets Fe and FeSn, at 1.7 and 2.6 times the measured."}, "notes": ["BoltzTraP2 interpolated the bands from 968 irreducible k-points. The sums over the Fermi surface are at 300 K, without spin–orbit coupling. The plasma frequency is Drude's, unscreened. All electrons are taken to have one mean free path λ, which isn't calculated. Correlations that make electrons heavier are left out."], "values": {"plasma_frequency_eV": 4.26, "rms_fermi_velocity_1e5_m_per_s": 8.28, "resistivity_times_mean_free_path_1e-16_ohm_m2": 23.3, "lowest_plasma_frequency_eV": 1.27, "highest_plasma_frequency_eV": 5.14, "resistivity_times_mean_free_path_along_best_axis_1e-16_ohm_m2": 16.2, "resistivity_times_mean_free_path_along_worst_axis_1e-16_ohm_m2": 186}, "structure": {"cell": {"a": 4.689, "c": 29.827}, "sites": [["Ba", "3a", 0, 0, 0], ["Ag", "3b", 0, 0, 0.5], ["Au", "6c", 0, 0, 0.1405], ["Au", "6c", 0, 0, 0.4031], ["Sn", "6c", 0, 0, 0.2389]], "relaxed_in": "r²SCAN", "starting_structure": "a calculated one from the Alexandria database"}, "ground_state": {"method": "r²SCAN", "program": "dft", "energy_above_hull_meV_per_atom": 86, "magnetic_order": "none"}, "notes_on_the_results": {"notes": ["The plasma frequency is 5.14 eV in the ab plane and 1.27 along c, with a root mean square of 4.26. On their own k-mesh, these sums have 0.24 states per eV and atom at the Fermi level.", "The resistivity times λ is 16.2 × 10⁻¹⁶ Ω m² in the ab plane and 186 along c, with a harmonic mean of 23.3."]}, "run_times": {"this_property": ["r²SCAN single point with band energies (8 atoms, 338 k-points, bands at 50 k-points): 28 s on 4 vCPUs (AMD EPYC).", "r²SCAN single point with band energies, 6 runs (8 atoms, 338 k-points): from 12 s (bands at 132 k-points) to 24 s (bands at 968 k-points) on 16 vCPUs (AMD EPYC), summing to 1.9 min.", "BoltzTraP2, band interpolation and Boltzmann transport, 4 runs (8 atoms, 5 bands): from 5 s (50 irreducible k-points) to 8 s (968 irreducible k-points) on 4 vCPUs (AMD EPYC), summing to 23 s.", "Together these used 34 vCPU-minutes."]}}